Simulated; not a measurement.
{"material": "amorphous In₅₂Zn₄₈ oxide", "nominal_atomic_percent": {"In": 23.01, "O": 55.75, "Zn": 21.24}, "how_its_cells_were_made": "The learned potential PET-MAD-S 1.6 cooled 6 melts of about 100 atoms (starting temperature 2900 to 3500 K) at 63 to 78 K/ps, with its pressure corrected to DFT's, to 45% of their starting temperature, and then to 300 K in a few ps. VASP, in r²SCAN+rVV10 without spin, then relaxed each glass's atoms and volume at 0 K. Springs kept the hot anions from pairing. So fast a quench leaves more disorder than a real glass has, and the composition may really crystallise or unmix.", "cell": "Number 1 of 6. One cell's values scatter about the glass's.", "atoms_in_the_cell": {"In": 24, "O": 58, "Zn": 22}, "structure": {"method": "A learned potential's quench, last relaxed in r²SCAN+rVV10 by our DFT code.", "cubic_cell_side_angstrom": 10.963, "positions_angstrom": {"In": [[3.36, 9.79, 9.72], [9.98, 7.62, 6.14], [5.09, 4.91, 6.95], [8.67, 3.18, 0.98], [3.55, 4.12, 3.37], [8.7, 1.99, 4.51], [5.99, 9.99, 4.02], [6.66, 9.11, 0.87], [0.78, 8.28, 0.83], [3.42, 9.76, 2.09], [4.56, 6.92, 1.16], [0.05, 0.23, 10.66], [6.64, 4.45, 3.73], [3.02, 1.95, 0.12], [2.86, 5.66, 9.64], [0.97, 8.19, 8.48], [10.92, 10.06, 3.66], [1.93, 6.01, 5.93], [8.69, 6.63, 1.33], [10.09, 5.54, 9.26], [6.66, 6.03, 9.57], [5.55, 2.46, 9.1], [0.31, 0.09, 7.27], [1.11, 4.89, 1.09]], "O": [[4.07, 0.81, 9.57], [8.57, 8.95, 7.31], [9.49, 3.93, 7.89], [8.72, 4.97, 10.9], [9.97, 0.68, 8.88], [1.81, 1.57, 7.25], [4.66, 8.98, 0.27], [10.57, 7.74, 10.03], [2.91, 7.75, 9.04], [3.2, 5.38, 7.57], [8.41, 6.64, 8.69], [4.75, 8.22, 2.8], [10.52, 3.83, 2.02], [1.24, 10.21, 9.09], [0.27, 6.36, 7.5], [3.5, 3.4, 9.52], [2.05, 2.51, 3.59], [5.66, 6.93, 7.79], [7.59, 2.78, 2.73], [6.34, 8.25, 5.03], [4.63, 2.53, 7.04], [1.04, 1.77, 0.61], [9.35, 9.09, 4.67], [1.61, 3.94, 6.15], [8.27, 6.38, 5.86], [6.76, 10.81, 2.2], [0.06, 6.32, 4.78], [7.33, 3.42, 5.51], [7.18, 1.43, 8.39], [0.57, 9.02, 6.63], [10.82, 6.59, 1.78], [6.13, 2.71, 0.23], [2.98, 3.83, 1.29], [2.41, 6.67, 0.74], [6.53, 4.32, 8.31], [5.1, 5.32, 4.96], [5.01, 2.59, 3.82], [10.45, 9.92, 1.32], [3.69, 9.92, 7.39], [1.22, 0.09, 5.06], [7.03, 0.51, 5.11], [8.96, 1.25, 0.39], [4.77, 5.65, 10.43], [9.55, 1.0, 6.25], [8.14, 8.44, 2.26], [10.27, 3.34, 4.8], [1.55, 8.83, 2.98], [9.94, 0.91, 3.15], [3.94, 10.46, 4.18], [4.03, 0.87, 1.68], [0.94, 4.85, 9.98], [5.21, 5.14, 2.29], [3.15, 7.76, 5.74], [7.89, 9.68, 10.32], [2.62, 5.87, 3.84], [6.78, 7.02, 0.44], [8.27, 5.69, 3.18], [2.12, 9.88, 0.48]], "Zn": [[0.44, 2.11, 2.46], [8.82, 8.49, 9.22], [7.97, 7.58, 4.04], [8.94, 2.06, 7.84], [8.0, 4.73, 6.86], [7.11, 7.71, 6.82], [1.16, 7.0, 3.33], [5.86, 2.04, 5.63], [4.12, 8.01, 7.44], [10.73, 4.15, 6.49], [8.42, 10.37, 6.06], [1.25, 2.13, 5.32], [4.54, 7.17, 4.45], [8.08, 0.49, 9.75], [2.59, 9.68, 5.59], [5.95, 1.65, 1.95], [10.03, 4.92, 3.71], [3.5, 1.26, 3.59], [3.59, 0.84, 7.56], [8.76, 10.83, 1.82], [4.92, 4.1, 0.65], [2.56, 3.33, 7.77]]}}, "density": {"method": "The volume that VASP's r²SCAN+rVV10 gave after the learned potential's quench.", "known_error": "It was 4% from the measured density (root mean square) in 45 oxide glasses and dense films.", "g_per_cm3": 6.46}, "thermal_conductivity": {"method": "Calculated by the harmonic theory of Allen and Feldman, in r²SCAN+rVV10 without spin, by our plane-wave PAW DFT code. That relaxed the cell's atoms again at its volume, to 0.003 eV/Å, and found its force constants by perturbation theory, at 500 eV and Γ. They were interpolated to 4×4×4 wavevectors, with the long-ranged forces of the Born charges. A mode's diffusivity sums its couplings to the others by the heat flux, and we gave that sum's delta function a Gaussian's standard deviation of 0.9 meV, which is four spacings of the lower half of the modes. The modes have Bose–Einstein statistics, and the structure is frozen at every temperature. Anharmonicity, the long free paths of sound waves, any electrons' heat and a film's interfaces are left out.", "known_error": "It usually reads low, and it failed its check on films. For about 55 bulk oxide glasses at room temperature, it gave a median 0.8 of the measured value, and 0.65 to 1.1 for eight in ten. About a quarter of those were measured as diffusivities, which we multiplied by our own heat capacities. For 19 oxide and nitride films the median was 0.8 too, but that range was 0.5 to 1.6, and it predicted the changes between one laboratory's films no better than assuming none. In–Zn and In–Ga–Zn oxides read 0.45 to 0.75, and no oxide of Hf or Zr could be checked. Other temperatures are nearly unchecked, and the cold values can be much lower still, as Si₃N₄'s was at 100 K.", "at_300_k_w_per_m_k": 0.804, "along_x_y_and_z_at_300_k_w_per_m_k": [0.737, 0.876, 0.798], "by_temperature_w_per_m_k": {"100 K": 0.466, "150 K": 0.604, "200 K": 0.698, "250 K": 0.761, "300 K": 0.804, "400 K": 0.854, "500 K": 0.881, "600 K": 0.897}}, "dielectric_response": {"method": "Perturbation theory in r²SCAN+rVV10 by our DFT code, on a shifted 2×2×2 mesh, with the ions' part from the harmonic modes at Γ. One soft mode can dominate that part in a cell.", "known_error": "These weren't themselves checked against measurements. In 356 oxide cells both constants were a median 2% above those of a method in VASP, whose static constant erred by about 25% against measured oxides. That one was 1.6 to 1.8 times too high for five of nine films with much La or Zr, and only 0.4 to 0.6 of the four highest measured constants, those of Nb₂O₅, SrTa₂O₆, LaLuO₃ and a bismuth borate.", "electronic_dielectric_constant": 4.59, "static_dielectric_constant": 15.4, "mean_born_charges_e": {"In": 3.23, "O": -2.15, "Zn": 2.15}}, "run_times": ["r²SCAN+rVV10 relaxation, perturbation theory with a field and Allen–Feldman sums in our DFT code (104 atoms): 736 s on 16 vCPUs (AMD EPYC)."]}